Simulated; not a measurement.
{"formula": "Ba2In2O5", "space_group": "Ima2", "property": "point defect", "of": {"defect": "In on Ba's site"}, "method": {"name": "r²SCAN supercell at one k-point, searched from several starting structures in PBEsol, corrected for its size, and set against HSE06's band edges", "program": "VASP 6.6.1, with our DFT code for the band edges and the permittivity, and pydefect 0.10.1 for the correction", "known_error": "This sort of defect wasn't checked systematically, but donors' levels deeper than 0.1 eV were 0.4 eV from measured ones on average, and anion vacancies' 0.6 eV; formation energies were 0.5 eV off for Schottky and Frenkel pairs, nearly all in halides, and a like calculation of neutral oxygen vacancies was 0.8 eV off."}, "notes": ["Charges from +1 to −1 were calculated, in a supercell of 90 atoms whose images lie 12.6 Å apart. There, at one mean-value k-point, away from Γ, VASP relaxed nine defect structures with PBEsol, and then, with r²SCAN, the best at each charge that the defect held. A relaxation stops, often at its first step in the second functional, once it is predicted to gain under 4 meV more in the first or 8 meV in the second, and that gain is counted. One that runs out of steps may have up to 50 meV left. The size correction (after Kumagai and Oba) uses a static permittivity of 13.0 to 16.7 by axis.", "The remaining notes are on the crystal's structure and ground state.", "The gap of an oxide of Zn, Cd, In or tetravalent Sn in r²SCAN is often half the real one."], "caution": "Some of these results are doubtful; see the notes after them.", "structure": {"cell": {"a": 16.709, "b": 6.135, "c": 5.983}, "sites": [["Ba", "8c", 0.1089, 0.0153, 0], ["In", "4a", 0, 0, 0.4952], ["In", "4b", 0.25, 0.5633, 0.0263], ["O", "4b", 0.25, 0.6332, 0.3687], ["O", "8c", 0.0081, 0.7459, 0.2488], ["O", "8c", 0.1371, 0.0537, 0.4742]], "relaxed_in": "r²SCAN", "starting_structure": "a calculated one from the Materials Project"}, "values": {"host_band_gap_eV": 2.19, "stable_charges": [1, 0], "transition_levels": [{"charges": "+1/0", "above_valence_band_eV": 2.17, "below_conduction_band_eV": 0.02, "kind": "shallow donor"}], "formation_energy_with_fermi_level_at_valence_band_top_eV": {"+1": -0.42, "0": 1.75, "-1": 4.38}, "formation_energy_with_fermi_level_in_mid_gap_eV": 0.68, "growth_for_these_energies": {"favours_the_defect": "most", "chemical_potentials_from_elements_at_0_K_eV": {"In": 0.0, "Ba": -2.51}, "in_equilibrium_with": ["elemental In", "solid BaIn₂O₄ from OQMD"]}, "opposite_growth": {"chemical_potentials_from_elements_at_0_K_eV": {"In": -3.11, "Ba": -4.58}, "in_equilibrium_with": ["O₂ gas at 1000 K and 1 bar", "solid Ba₃In₂O₆ from the Materials Project"], "adds_to_formation_energy_eV": 1.03}}, "ground_state": {"method": "r²SCAN", "program": "our DFT code", "energy_above_hull_meV_per_atom": 1, "magnetic_order": "none"}, "notes_on_the_results": {"notes": ["Aligned by the mean electrostatic potential, HSE06's valence-band top lies 0.57 eV below r²SCAN's, and its conduction-band bottom 0.23 eV above r²SCAN's, whose gap is 1.38 eV with the supercell's settings. Unless it is said below, a deep level stays put while those edges move, so its depth changes by that edge's shift.", "The level (+1/0) is shallow: no deeper state of its electron was found by a search that began in PBEsol, and a hydrogen-like model with a calculated band mass of 0.28 free-electron masses binds it by roughly 0.019 eV. No negative state was found to be stable in the gap (though the crossing (+1/−1) lies only 0.21 eV inside the conduction band).", "At a charge of +1, it has 7 O at 2.32 to 2.47 Å, where Ba had 8 O at 2.65 to 3.19 Å (of which 1 O is now 3.60 Å away), and lies 0.3 Å off the site.", "At a charge of −1 it or the atoms near it can rearrange, but the best such structure that was found misses being stable by 0.45 eV where it comes nearest: it has 5 O at 2.40 to 3.34 Å, where Ba had 8 O at 2.65 to 3.19 Å (of which 3 O are now 3.04 to 3.15 Å away), and lies 0.3 Å off the site.", "These energies put the crystal 1 meV per atom above its competing phases of other formulas, which is within the functional's error, so it is taken as level with them, which narrows the chemical potentials' range or fixes them.", "At a charge of −1 the extra electrons spread widely from each of the search's usual starting structures that settled in PBEsol, whose conduction band lies too low. So four distorted starting structures were relaxed again at a k-point where that band lies 0.65 eV higher. The lowest structure that kept those electrons localised was relaxed in r²SCAN at the usual k-point, and kept them there too.", "O₂ is taken as no richer than at 1000 K and 1 bar, and all else is at 0 K. With the Fermi level less than 0.42 eV above the valence-band top its energy is below zero, so it would form until it had pushed the Fermi level back.", "Places off the site weren't searched at a charge of +1, and so small an ion may lie lower at one. Only the nearest neighbours are listed, so longer bonds may be left out.", "The remaining notes are on the crystal's structure and ground state.", "Learned potentials relaxed some other structures of this formula and put them higher, and DFT didn't calculate them, so one may still be lower."]}, "run_times": {"this_property": ["Our DFT code, r²SCAN single point (18 atoms, 32 k-points): 19 s on 4 vCPUs (Intel Xeon Platinum 8375C).", "Our DFT code, HSE06 single point (18 atoms, 64 k-points): 1.8 min on 16 vCPUs (AMD EPYC).", "Our DFT code, r²SCAN single point with band energies (18 atoms, 64 k-points, bands at 4 k-points): 21 s on 4 vCPUs (AMD EPYC).", "Our DFT code, r²SCAN DFPT Γ-point phonons, permittivity and Born charges with their ground state (18 atoms, 72 k-points, further k-points of its own for the field's response): 2.1 min on 16 vCPUs (Intel Xeon).", "pydefect, finite-size charge corrections, 12 runs: 2 to 3 s each on 4 vCPUs, summing to 26 s.", "Its runs, timed or not, include those on the perfect crystal, and any on an element, but not those behind its hull of competing phases."]}}